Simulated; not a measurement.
{"formula": "GaAlAs2", "space_group": "R3m", "property": "Seebeck coefficient against doping and temperature", "of": {"carriers": "holes"}, "method": {"name": "Boltzmann equation at a constant relaxation time, on r²SCAN's bands with spin–orbit coupling", "program": "The DFT code and BoltzTraP2 26.3.1"}, "notes": ["BoltzTraP2 interpolated the bands from 268 k-points that symmetry leaves distinct, and misses further points near the edges by about 1 meV.", "Each mass is that of one parabolic band with as many holes and the same conductivity or Seebeck coefficient.", "The values without an axis are for grains of all orientations side by side.", "While one sign of carrier conducts, the coefficient depends on how the relaxation time changes with energy, and not on its length. The second set of values has scattering in proportion to the density of states, which in doped crystals missed measurements by more, nearly always falling short, and sometimes had the wrong sign.", "Doping only moves the Fermi level in the static crystal's bands, which is crude at 10²¹ per cm³. Phonon drag and polarons are left out, and whether the crystal can be so doped or so heated isn't calculated.", "The remaining notes are on the crystal's structure and ground state.", "The gap in r²SCAN is typically 20 to 30% too narrow, by our tests."], "caution": "Some of these results are doubtful; see the notes after them.", "values": {"net_doping_per_cm3": [1e+18, 1e+19, 1e+20, 1e+21], "seebeck_coefficient_microvolt_per_K": {"300 K": [462, 271, 117, 45], "600 K": [580, 384, 204, 84], "900 K": [652, 456, 267, 118]}, "seebeck_coefficient_with_scattering_by_density_of_states_microvolt_per_K": {"300 K": [374, 193, 63, 22], "600 K": [492, 298, 128, 43], "900 K": [550, 365, 183, 65]}, "seebeck_coefficient_by_axis_microvolt_per_K": {"a": {"300 K": [457, 267, 115, 44], "600 K": [577, 381, 202, 84], "900 K": [650, 453, 265, 117]}, "c": {"300 K": [476, 282, 120, 45], "600 K": [587, 391, 209, 85], "900 K": [658, 461, 271, 119]}}, "conductivity_over_relaxation_time_1e18_per_ohm_m_s": {"300 K": [0.058, 0.57, 5.3, 47], "600 K": [0.053, 0.53, 5.1, 47], "900 K": [0.05, 0.5, 4.9, 46]}, "conductivity_over_relaxation_time_by_axis_1e18_per_ohm_m_s": {"a": {"300 K": [0.063, 0.61, 5.6, 48], "600 K": [0.056, 0.56, 5.3, 48], "900 K": [0.052, 0.52, 5.1, 48]}, "c": {"300 K": [0.047, 0.47, 4.7, 44], "600 K": [0.047, 0.47, 4.6, 44], "900 K": [0.046, 0.46, 4.5, 44]}}, "undoped_seebeck_coefficient_microvolt_per_K": {"900 K": -418}, "undoped_seebeck_coefficient_with_scattering_by_density_of_states_microvolt_per_K": {"900 K": -682}, "undoped_seebeck_coefficient_by_axis_microvolt_per_K": {"a": {"900 K": -450}, "c": {"900 K": -315}}, "undoped_conductivity_over_relaxation_time_1e18_per_ohm_m_s": {"900 K": 0.0022}, "undoped_conductivity_over_relaxation_time_by_axis_1e18_per_ohm_m_s": {"a": {"900 K": 0.0025}, "c": {"900 K": 0.0016}}, "undoped_carriers_of_each_sign_per_cm3": {"900 K": 9600000000000000.0}, "fermi_level_below_the_valence_band_top_eV": {"300 K": [-0.06, 0.0, 0.09, 0.33], "600 K": [-0.2, -0.08, 0.06, 0.32], "900 K": [-0.36, -0.18, 0.01, 0.3]}, "conductivity_mass_in_electron_masses": {"300 K": [0.49, 0.5, 0.53, 0.6], "600 K": [0.53, 0.54, 0.55, 0.6], "900 K": [0.56, 0.56, 0.57, 0.61]}, "seebeck_mass_in_electron_masses": {"300 K": [0.78, 0.81, 0.94, 1.5], "600 K": [0.98, 0.99, 1.1, 1.5], "900 K": [1.1, 1.2, 1.2, 1.5]}, "highest_power_factor_over_relaxation_time_1e10_W_per_m_K2_s": {"300 K": 9.3, "600 K": 33, "900 K": 64}, "doping_at_that_power_factor_per_cm3": {"300 K": 1e+21, "600 K": 1e+21, "900 K": 1e+21}, "seebeck_coefficient_at_that_power_factor_microvolt_per_K": {"300 K": 45, "600 K": 84, "900 K": 118}, "with_a_coefficient_of_at_least_100_microvolt_per_K": {"highest_power_factor_over_relaxation_time_1e10_W_per_m_K2_s": {"300 K": 7.5, "600 K": 32}, "doping_at_that_power_factor_per_cm3": {"300 K": 1e+20, "600 K": 7e+20}, "seebeck_coefficient_at_that_power_factor_microvolt_per_K": {"300 K": 101, "600 K": 101}}, "gap_of_these_bands_eV": 1.24}, "structure": {"cell": {"a": 4.012, "c": 19.652}, "sites": [["Ga", "3a", 0, 0, 0], ["Al", "3a", 0, 0, 0.4995], ["As", "3a", 0, 0, 0.125], ["As", "3a", 0, 0, 0.6247]], "relaxed_in": "r²SCAN", "starting_structure": "a calculated one from the Materials Project"}, "ground_state": {"method": "r²SCAN", "program": "dft", "energy_above_hull_meV_per_atom": 3, "magnetic_order": "none"}, "notes_on_the_results": {"notes": ["The bands have a gap of 1.24 eV, against a gap of 1.34 eV without spin–orbit coupling.", "Within 0.3 eV of their top, the valence bands have maxima at Γ (one valley) and at Γ (one valley, 0.02 eV lower).", "The undoped values hang on the gap, and the coefficient above all on the assumption that electrons and holes have the same relaxation time. At 900 K they hold only for a perfect crystal, since a real one's defects can outnumber so few carriers. At 300 and 600 K the gap is too wide for the sums to give them.", "The highest power factor is sought among the dopings of 10¹⁷ to 10²¹ per cm³ that give the coefficient the carriers' own sign, and leave the Fermi level within 0.5 eV of the gap. At 300, 600 and 900 K it is still rising at one of those limits. At 300 and 600 K its coefficient is under 100 μV/K in size, so the carriers' own conduction of heat would leave a poor thermoelectric."], "on_the_method": {"known_error": "In our only tests with gaps over 1 eV in r²SCAN, on three oxides and TiCoSb, whose gaps reach 2.2 eV, it fell short of all 14 measured coefficients, typically by a third."}}, "run_times": {"this_property": ["r²SCAN+SOC single point with band energies, 3 runs (4 atoms, 108 k-points): from 11 s (bands at 22 k-points) to 17 s (bands at 82 k-points) on 4 vCPUs (AMD EPYC), summing to 45 s.", "r²SCAN+SOC single point with band energies (4 atoms, 108 k-points, bands at 138 k-points): 10 s on 16 vCPUs (AMD EPYC).", "BoltzTraP2, band interpolation and Boltzmann transport (4 atoms, 12 bands, 268 irreducible k-points): 33 s on 4 vCPUs (AMD EPYC).", "BoltzTraP2, band interpolation and search for valleys (4 atoms, 12 bands, 268 irreducible k-points): 30 s on 4 vCPUs (AMD EPYC).", "Together these used 9.9 vCPU-minutes."]}}